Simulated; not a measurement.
{"material": "amorphous SiO₂/largely crystalline HfO₂ with an oxide layer of 75% Tb and 25% P", "family": "dipole layers between amorphous silica and largely crystalline hafnia", "design": {"dopant": "Tb", "codopant": "P", "share": 25}, "added_cations_1e14_per_cm2": {"P": 1.81, "Tb": 5.44}, "method": "Learned potentials made this structure. NEP89 quenched the two films, and PET-MAD relaxed them, and then, with every mass set to 25 u, melted the middle of the stack at 5000 K, held it at 3200 K for 4.5 ps, cooled it to 1400 K in 9 ps and then to 100 K, and relaxed it. r²SCAN in our DFT code at 500 eV (PAW, Γ point, dipole correction) then relaxed it for up to 12 steps, towards 0.12 eV/Å. Atoms tagged 0 stayed where the potentials put them, and those tagged 2 moved as one body. The undoped stacks' and crystalline oxides' values were calculated beforehand in our DFT code, with the same PAW files. A threshold shift is the vacuum step of a blank, which is the same stack with a layer of HfO₂, less this stack's. The learned potential is poor for open 4f shells, so it melted Y in place of Tb, and only the DFT relaxation tells the two apart. There Tb is trivalent, with its 4f electrons held in the core, so their levels are left out of the gap. In trials with P alone, no chain of bonds joined the silica to the hafnia in 3 of 16 cells. The shift of such a cell is that of two separate faces with the oxide between them, and not of a bonded gate stack.", "check_against_measurements": "This method missed its check: for six elements, differences between mean shifts were 0.32 V off, where 0.25 was allowed and predicting no change gives 0.44. That supports a large change's direction, and not its size. The other quantities are unchecked. No measured shift was compared for P. No measured shift was compared for Tb.", "limits": "There is no silicon channel, gate metal or fixed charge, and the layer was put at the interface by hand. The potentials have no explicit long-range electrostatics. PET-MAD's energies favour large dipoles more than r²SCAN's do, so it probably exaggerates differences between layers. The slab's free faces can set its gap. The melt's height is fixed by an assumed volume for each oxide, which the added thickness mostly repeats.", "note": "This is one small glass. Its step scatters from glass to glass by 0.6 to 1.2 V, depending on the layer, so only the mean of many is a prediction. A state's shares are as our DFT code divides it among the atoms, and another division would give other shares.", "caution": "Some of these results are doubtful; see the notes after them.", "zero_of_the_shifts": "The blank only adds HfO₂ to HfO₂, which should shift nothing, yet its vacuum step lies 0.26 ± 0.05 V from that of the stack with no layer, for an unknown cause. So the zero of these shifts is unsure by about that much, and those from the blank were mostly more negative than the measured ones.", "threshold_shift_of_all_cells_V": {"mean": -0.314, "standard_error": 0.079, "cells": 126, "mean_from_the_stack_with_no_layer": -0.048}, "r2SCAN": {"vacuum_step_hafnia_less_silica_eV": -1.703, "slab_gap_eV": 4.179, "highest_filled_state_shares": {"O": 0.95, "Si": 0.03, "Hf": 0.0, "Tb": 0.02, "P": 0.0}, "lowest_empty_state_shares": {"O": 0.41, "Si": 0.0, "Hf": 0.57, "Tb": 0.01, "P": 0.0}, "threshold_shift_V": 0.043, "largest_force_left_eV_per_angstrom": 0.086, "dopants": {"P": {"effective_coordination_number": 3.94, "oxygen_bond_angstrom": 1.528, "share_of_its_oxygens_on_Si": 0.38, "share_of_its_oxygens_on_Hf": 0.25}, "Tb": {"effective_coordination_number": 5.15, "oxygen_bond_angstrom": 2.262, "share_of_its_oxygens_on_Si": 0.38, "share_of_its_oxygens_on_Hf": 0.58}}, "Si_O_Si_bridges": 41, "oxygens_on_one_Si": 14, "O_O_bonds": 0}, "structure_from_the_learned_potentials": {"cell_angstrom": [10.5, 10.5, 29.0], "elements": "O O O O O O Si O O O O Si O Si O O O O O O Si Si O O O Si O O Si Si O O Si O O O Si Si O O O Si O Si O Si O O O O O Si Si Si O O Si Si O Si O Si O Si O O O Si O O O Si O Hf Hf O O Hf O Hf Hf O O Hf O O Hf O O O O O Hf Hf Hf O O O O O O Hf O Hf O O O Hf O Hf O Hf Hf Hf O O Hf O O O O O O Hf O O O O O O O O Hf O O O Hf Hf O O Hf Hf O O O O O O Tb Tb O O O O O O P P O Tb O Tb Tb O Tb O", "tags": "0111001010010010101010111001010000101100101101000110011100100100110111011222112211222222211111112221222212221112211111212111122211211221212221111111111111111111111111", "positions_angstrom": [[5.513, 0.102, 5.327], [9.39, 0.758, 9.52], [1.947, 7.752, 10.753], [2.982, 3.947, 13.244], [1.048, 9.253, 6.091], [4.401, 6.578, 8.216], [4.365, 3.415, 9.478], [0.268, 1.223, 5.286], [3.374, 8.719, 12.844], [9.171, 1.807, 7.272], [7.974, 6.078, 5.158], [5.671, 0.987, 11.135], [6.774, 4.021, 6.136], [9.333, 6.546, 7.9], [6.951, 1.224, 12.064], [2.059, 8.61, 8.404], [8.37, 8.949, 10.711], [5.366, 3.629, 8.218], [9.3, 6.689, 9.503], [2.837, 3.448, 8.778], [5.35, 7.557, 9.156], [8.251, 4.642, 5.937], [4.274, 4.475, 10.739], [8.342, 9.011, 16.93], [1.154, 4.514, 15.33], [6.03, 10.327, 8.341], [4.247, 4.987, 6.173], [6.223, 0.042, 9.908], [10.263, 1.562, 8.425], [3.363, 7.714, 11.603], [8.074, 7.434, 7.345], [4.642, 2.486, 5.919], [9.298, 1.867, 5.652], [9.106, 3.44, 5.215], [2.537, 10.159, 10.306], [2.879, 0.58, 5.826], [3.426, 10.324, 13.146], [3.069, 4.757, 11.808], [4.71, 0.629, 7.801], [7.489, 8.835, 5.231], [0.493, 9.815, 18.271], [4.408, 0.924, 6.211], [3.318, 6.267, 12.285], [0.809, 1.318, 12.236], [7.22, 0.104, 7.288], [2.744, 4.21, 14.851], [5.75, 8.758, 8.104], [9.016, 5.047, 7.326], [2.831, 7.26, 6.27], [10.023, 0.209, 11.953], [4.907, 2.144, 10.294], [1.318, 0.357, 6.207], [1.547, 7.996, 6.997], [1.566, 3.247, 9.874], [3.509, 5.579, 15.313], [1.709, 4.497, 10.928], [7.268, 7.373, 5.912], [4.265, 6.544, 6.594], [4.541, 0.4, 12.137], [5.257, 3.793, 6.605], [1.049, 0.831, 7.744], [7.007, 9.027, 15.901], [5.643, 7.14, 5.951], [7.098, 10.354, 5.676], [6.729, 6.983, 9.802], [4.512, 7.949, 10.493], [0.276, 7.023, 7.28], [9.547, 10.034, 10.54], [2.998, 2.877, 15.769], [0.245, 3.03, 8.968], [8.124, 0.929, 5.014], [8.161, 7.297, 10.516], [0.232, 4.756, 18.118], [0.446, 1.919, 23.555], [0.447, 7.174, 23.553], [5.699, 3.072, 23.977], [10.294, 7.144, 15.218], [4.011, 0.986, 19.805], [9.2, 8.323, 23.978], [9.198, 9.759, 22.45], [8.968, 8.493, 18.85], [8.974, 9.992, 20.176], [2.192, 8.321, 23.98], [7.446, 7.175, 23.558], [7.446, 0.669, 21.969], [3.946, 0.669, 21.967], [2.197, 4.508, 22.457], [5.697, 8.323, 23.986], [9.197, 5.881, 23.927], [5.659, 5.004, 20.283], [2.159, 1.986, 19.803], [9.857, 0.378, 15.066], [7.568, 5.998, 19.933], [0.985, 6.181, 16.605], [7.319, 0.97, 19.981], [5.713, 2.269, 20.187], [7.45, 3.396, 22.162], [3.947, 5.921, 21.972], [0.45, 5.912, 21.974], [4.224, 2.433, 18.178], [0.448, 3.386, 22.164], [3.946, 7.172, 23.558], [5.694, 0.631, 23.924], [2.196, 9.756, 22.448], [7.737, 8.695, 14.445], [0.447, 8.636, 22.155], [2.2, 5.879, 23.928], [5.698, 4.512, 22.452], [10.453, 7.266, 18.024], [2.438, 8.847, 18.603], [0.301, 2.117, 17.854], [5.696, 9.76, 22.454], [9.2, 4.51, 22.456], [5.908, 3.559, 18.539], [2.203, 7.946, 16.657], [7.457, 2.113, 18.333], [0.499, 0.856, 19.705], [2.26, 10.03, 20.297], [2.195, 3.068, 23.985], [9.324, 1.971, 20.06], [3.947, 3.394, 22.167], [4.924, 5.291, 17.942], [2.211, 4.715, 20.249], [3.747, 6.012, 19.724], [3.661, 10.413, 18.059], [9.196, 0.629, 23.922], [3.948, 8.643, 22.169], [0.446, 0.662, 21.97], [7.611, 4.714, 18.417], [7.202, 7.642, 18.986], [7.446, 5.922, 21.974], [9.331, 7.15, 20.299], [4.267, 6.766, 16.761], [9.197, 3.071, 23.982], [5.695, 5.881, 23.926], [5.732, 10.209, 20.226], [7.447, 1.925, 23.551], [0.474, 6.025, 19.81], [7.446, 8.643, 22.167], [2.195, 0.626, 23.92], [3.946, 1.921, 23.553], [9.199, 3.361, 18.576], [2.052, 7.322, 19.98], [6.236, 3.207, 16.298], [1.929, 0.434, 12.979], [0.182, 2.408, 13.21], [2.547, 5.671, 17.872], [4.148, 7.69, 18.623], [10.419, 2.442, 15.296], [7.965, 0.48, 13.769], [7.953, 2.553, 14.513], [0.207, 9.137, 9.838], [7.432, 4.998, 14.954], [6.529, 0.071, 15.711], [8.321, 6.666, 11.971], [3.782, 0.061, 14.686], [1.748, 9.021, 9.858], [7.535, 3.6, 15.558], [9.286, 4.65, 20.304], [4.587, 1.156, 16.244], [8.835, 3.586, 16.454], [2.168, 3.394, 18.104], [8.472, 6.689, 14.042], [5.836, 7.929, 16.194], [0.005, 9.187, 16.084], [1.451, 1.96, 10.884]]}, "structure_after_r2SCAN": {"cell_angstrom": [10.5, 10.5, 29.0], "elements": "O O O O O O Si O O O O Si O Si O O O O O O Si Si O O O Si O O Si Si O O Si O O O Si Si O O O Si O Si O Si O O O O O Si Si Si O O Si Si O Si O Si O Si O O O Si O O O Si O Hf Hf O O Hf O Hf Hf O O Hf O O Hf O O O O O Hf Hf Hf O O O O O O Hf O Hf O O O Hf O Hf O Hf Hf Hf O O Hf O O O O O O Hf O O O O O O O O Hf O O O Hf Hf O O Hf Hf O O O O O O Tb Tb O O O O O O P P O Tb O Tb Tb O Tb O", "tags": "0111001010010010101010111001010000101100101101000110011100100100110111011222112211222222211111112221222212221112211111212111122211211221212221111111111111111111111111", "positions_angstrom": [[5.513, 0.102, 5.327], [9.377, 0.774, 9.515], [1.954, 7.782, 10.77], [3.248, 3.939, 13.096], [1.048, 9.253, 6.091], [4.401, 6.578, 8.216], [4.363, 3.435, 9.452], [0.268, 1.223, 5.286], [3.439, 8.744, 12.844], [9.171, 1.807, 7.272], [7.974, 6.078, 5.158], [5.704, 1.06, 11.113], [6.774, 4.021, 6.136], [9.333, 6.546, 7.9], [7.006, 1.392, 11.967], [2.059, 8.61, 8.404], [8.386, 8.961, 10.649], [5.366, 3.629, 8.218], [9.329, 6.701, 9.491], [2.837, 3.448, 8.778], [5.358, 7.551, 9.145], [8.251, 4.642, 5.937], [4.332, 4.6, 10.607], [8.78, 9.158, 16.592], [1.496, 4.594, 15.148], [6.03, 10.327, 8.341], [4.247, 4.987, 6.173], [6.228, 0.092, 9.897], [10.263, 1.562, 8.425], [3.389, 7.749, 11.593], [8.074, 7.434, 7.345], [4.642, 2.486, 5.919], [9.298, 1.867, 5.652], [9.106, 3.44, 5.215], [2.64, 10.133, 10.289], [2.879, 0.58, 5.826], [3.514, 10.352, 13.139], [3.151, 4.798, 11.701], [4.71, 0.629, 7.801], [7.489, 8.835, 5.231], [0.94, 10.063, 17.934], [4.408, 0.924, 6.211], [3.31, 6.294, 12.246], [0.907, 1.312, 12.135], [7.22, 0.104, 7.288], [3.076, 4.335, 14.667], [5.75, 8.758, 8.104], [9.016, 5.047, 7.326], [2.831, 7.26, 6.27], [10.101, 0.198, 11.9], [4.843, 2.186, 10.331], [1.318, 0.357, 6.207], [1.547, 7.996, 6.997], [1.582, 3.232, 9.844], [3.739, 5.768, 15.084], [1.75, 4.458, 10.922], [7.268, 7.373, 5.912], [4.265, 6.544, 6.594], [4.646, 0.416, 12.158], [5.257, 3.793, 6.605], [1.049, 0.831, 7.744], [7.415, 9.203, 15.624], [5.643, 7.14, 5.951], [7.098, 10.354, 5.676], [6.742, 6.976, 9.772], [4.536, 7.958, 10.485], [0.276, 7.023, 7.28], [9.568, 10.033, 10.494], [3.441, 3.067, 15.608], [0.237, 3.035, 8.971], [8.124, 0.929, 5.014], [8.172, 7.306, 10.475], [0.628, 5.006, 17.807], [0.886, 2.195, 23.24], [0.886, 7.45, 23.239], [6.139, 3.348, 23.662], [10.724, 7.317, 14.926], [4.429, 1.229, 19.52], [9.64, 8.599, 23.663], [9.637, 10.034, 22.135], [9.448, 8.748, 18.517], [9.445, 10.263, 19.84], [2.631, 8.597, 23.665], [7.886, 7.451, 23.244], [7.886, 0.945, 21.654], [4.385, 0.945, 21.652], [2.636, 4.784, 22.142], [6.137, 8.599, 23.671], [9.637, 6.157, 23.612], [6.091, 5.281, 19.979], [2.558, 2.226, 19.502], [10.151, 0.57, 14.901], [8.0, 6.29, 19.621], [1.437, 6.38, 16.282], [7.746, 1.22, 19.676], [6.16, 2.524, 19.926], [7.89, 3.672, 21.847], [4.386, 6.196, 21.657], [0.889, 6.188, 21.659], [4.644, 2.64, 17.949], [0.888, 3.662, 21.85], [4.386, 7.447, 23.243], [6.133, 0.907, 23.609], [2.635, 10.032, 22.134], [8.086, 8.921, 14.137], [0.886, 8.912, 21.84], [2.639, 6.155, 23.613], [6.138, 4.788, 22.138], [10.945, 7.534, 17.694], [2.859, 9.074, 18.318], [0.673, 2.362, 17.57], [6.136, 10.036, 22.14], [9.64, 4.786, 22.141], [6.308, 3.808, 18.279], [2.689, 8.148, 16.347], [7.886, 2.378, 18.053], [0.895, 1.11, 19.384], [2.689, 10.281, 19.988], [2.634, 3.344, 23.67], [9.747, 2.251, 19.79], [4.387, 3.67, 21.853], [5.266, 5.486, 17.642], [2.639, 4.964, 19.958], [4.175, 6.26, 19.426], [4.107, 10.624, 17.795], [9.635, 0.905, 23.607], [4.387, 8.919, 21.854], [0.886, 0.938, 21.656], [7.998, 4.984, 18.136], [7.655, 7.942, 18.698], [7.885, 6.198, 21.659], [9.793, 7.418, 19.96], [4.645, 7.001, 16.467], [9.637, 3.347, 23.667], [6.134, 6.157, 23.612], [6.161, 10.461, 19.923], [7.887, 2.201, 23.236], [0.932, 6.282, 19.482], [7.885, 8.919, 21.853], [2.635, 0.902, 23.606], [4.385, 2.197, 23.238], [9.6, 3.64, 18.307], [2.495, 7.586, 19.71], [6.558, 3.372, 16.09], [2.002, 0.438, 12.931], [0.275, 2.48, 12.993], [2.92, 5.941, 17.65], [4.578, 7.922, 18.306], [10.654, 2.634, 15.117], [8.281, 0.685, 13.537], [8.26, 2.758, 14.309], [0.256, 9.184, 9.816], [7.605, 5.19, 14.725], [6.863, 0.225, 15.481], [8.371, 6.676, 11.912], [3.818, 0.115, 14.686], [1.791, 9.034, 9.851], [7.82, 3.814, 15.326], [9.715, 4.931, 19.997], [4.945, 1.33, 16.02], [9.138, 3.888, 16.191], [2.587, 3.628, 17.804], [8.766, 6.857, 13.931], [6.282, 8.057, 15.887], [0.531, 9.383, 15.744], [1.541, 1.882, 10.761]]}, "notes_on_the_results": {"known_limit": "Where our DFT code holds a lanthanide's 4f shell in the core, it uses pslibrary's PAW files with an added f projector. That projector was set by agreement with VASP, so a repeat in VASP isn't wholly independent. "}, "run_times": ["melt and quench of 2 cells with the learned potential PET-MAD, 64 runs (166 atoms): 2,420 to 5,360 s each on 4 vCPUs (AMD EPYC, Intel Xeon).", "r²SCAN relaxation in our DFT code, 128 runs (166 atoms): 146 to 1,028 s each on 16 vCPUs (AMD EPYC, Intel Xeon).", "HSE06 single point in our DFT code, 4 runs (166 atoms): 544 to 955 s each on 16 vCPUs (AMD EPYC, Intel Xeon)."]}